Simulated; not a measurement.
{"formula": "BaSbSe2F", "space_group": "P-1", "property": "quasiparticle band gap", "method": {"name": "G₀W₀ from r²SCAN, without phonons or spin–orbit coupling, but for the values that name the coupling", "program": "dft", "known_error": "In our tests on 16 semiconductors with heavy atoms, none an oxide, G₀W₀ from r²SCAN missed the measured band gap by 0.2 eV on average without spin–orbit coupling, and by 0.13 with it."}, "notes": ["For the gap with spin–orbit coupling, each band edge is moved as the coupling moves it in r²SCAN.", "Excitons absorb light below this gap: by some tens of meV in a covalent semiconductor, by up to several tenths of an eV in an oxide, and by 1 to 4 eV where molecular ions or separate groups, such as NO₂⁻ or VO₄³⁻, hold them.", "The DFT code gives the quasiparticle levels, and our own scripts extrapolate them in plane waves and k-points and interpolate them onto a denser mesh of k-points.", "Coordinates of k are in the reciprocal axes of the conventional cell."], "structure": {"cell": {"a": 6.23, "b": 6.332, "c": 13.815, "alpha": 85.1, "beta": 85.35, "gamma": 89.83}, "sites": [["Ba", "2i", 0.228, 0.476, 0.1078], ["Ba", "2i", 0.272, 0.0154, 0.8935], ["Sb", "2i", 0.2351, 0.9694, 0.3745], ["Sb", "2i", 0.2696, 0.621, 0.6253], ["Se", "2i", 0.1554, 0.3748, 0.3823], ["Se", "2i", 0.2114, 0.957, 0.1945], ["Se", "2i", 0.2876, 0.5282, 0.8044], ["Se", "2i", 0.3372, 0.03, 0.6284], ["F", "2i", -0.0001, 0.7511, 0.0016], ["F", "2i", 0.5003, 0.746, 0.0018]], "relaxed_in": "r²SCAN+rVV10", "starting_structure": "a measured one from the Crystallography Open Database"}, "values": {"band_gap_eV": 2.35, "gap_type": "indirect", "valence_top_at": "near k = (0.21, 0.23, −0.11)", "conduction_bottom_at": "zone-boundary point k = (0, 0.5, 0)", "least_direct_gap_eV": 2.58, "least_direct_gap_at": "zone-boundary point k = (0, 0.5, 0)", "numerical_error_eV": 0.06, "quasiparticle_weight_at_valence_top": 0.76, "quasiparticle_weight_at_conduction_bottom": 0.79, "gap_between_the_same_states_in_r²SCAN_eV": 1.45, "gap_between_the_same_states_with_bare_exchange_eV": 7.0, "band_gap_with_spin_orbit_eV": 2.27, "least_direct_gap_with_spin_orbit_eV": 2.48}, "ground_state": {"method": "r²SCAN+rVV10", "program": "dft", "energy_above_hull_meV_per_atom": 0, "band_gap_eV": 1.42, "band_gap_with_spin_orbit_eV": 1.34, "magnetic_order": "none"}, "notes_on_the_results": {"notes": ["G₀W₀ starts from r²SCAN without rVV10, whose gap on this structure is 1.44 eV.", "On 8 k-points, with the screening and the empty bands cut off at 100 eV, G₀W₀'s gap is an unconverged 2.18 eV. Extrapolating the mesh, from 4 and 8 points, changes that by +0.02 eV. Extrapolating the basis, by runs with harder PAW files and cutoffs of up to 260 eV on a coarser mesh, and by a remainder that is fitted to higher cutoffs in small cells, changes it by +0.15 eV. An edge lies between the mesh's points, where the correction is interpolated. The numerical error is about ±0.06 eV, mostly from the basis."]}, "run_times": {"this_property": ["G₀W₀@r²SCAN quasiparticle energies with their ground state, 3 runs (20 atoms): from 62 s (2 k-points, 1,357 bands, 100 eV screening cutoff) to 2.5 min (2 k-points, 1,462 bands, 105 eV screening cutoff) on 4 vCPUs (Intel Xeon), summing to 4.8 min.", "G₀W₀@r²SCAN quasiparticle energies with their ground state, 2 runs (20 atoms): 27 s (8 k-points, 1,357 bands, 100 eV screening cutoff) and 2.8 min (2 k-points, 2,745 bands, 165 eV screening cutoff) on 16 vCPUs.", "G₀W₀@r²SCAN quasiparticle energies with their ground state (20 atoms, 2 k-points, 5,292 bands, 260 eV screening cutoff): 2.6 min on 60 vCPUs (Intel Xeon).", "r²SCAN+rVV10 single point with band energies, 2 runs (20 atoms, 18 k-points, bands at 3 k-points): 11 to 12 s each on 4 vCPUs (AMD EPYC 9R45).", "r²SCAN single point (20 atoms, 18 k-points): 11 s on 4 vCPUs (Intel Xeon 6975P-C).", "r²SCAN single point (20 atoms, 72 k-points): 31 s on 16 vCPUs (AMD EPYC).", "r²SCAN single point with band energies, 3 runs (20 atoms, 18 k-points): from 18 s (bands at 45 k-points) to 33 s (bands at 68 k-points) on 16 vCPUs, summing to 82 s.", "r²SCAN+SOC single point with band energies (20 atoms, 18 k-points, with a search for the band edges over many further k-points): 28 s on 16 vCPUs (AMD EPYC).", "r²SCAN single point with band energies (20 atoms, 18 k-points, bands at 1 k-point): 12 s on 4 vCPUs (AMD EPYC 9R45).", "Together these used 4.5 vCPU-hours."]}}